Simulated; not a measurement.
{"formula": "BaHg", "space_group": "Pm-3m", "property": "optical response and colour of a metal", "method": {"name": "r²SCAN", "program": "dft", "known_error": "In our tests on 21 metals, its reflectance near 633 nm missed the measured one by 4 percentage points in the median, but by 19 to 28 in copper, TiN and AuAl₂, and in an earlier test by 38 in VN."}, "notes": ["The spectrum is that of independent particles, without local fields or spin–orbit coupling. The free electrons' damping isn't calculated, but taken as 0.1 eV. The transitions between bands are smeared by 0.1 eV, and their lifetimes, which would smooth peaks and dips, are left out.", "A reflectance is a flat surface's at normal incidence, and the colour is that of its mirror reflection in daylight. They and ε are means over polarisations. The film is free-standing and has that mean ε, and the sunlight is AM1.5G. The sphere is far smaller than the wavelength, and a value for a range is a mean over photon energy. The dip is the lowest clear local minimum from 390 to 750 nm, and its place is only rough.", "The lowest plasmon is taken as the first energy at which ε₁ rises through zero with an ε₂ under 2, or under 5 if that zero is sharp. The strongest peak of energy loss can lie far higher."], "values": {"unscreened_plasma_energy_of_free_electrons_eV": 5.02, "lowest_plasmon_eV": 3.64, "interband_onset_eV": null, "width_of_clear_window_above_plasmon_eV": 0.0, "reflectance_percent": {"450 nm": 69, "550 nm": 63, "633 nm": 63, "650 nm": 63}, "permittivity_at_633_nm": {"ε1": -8.1, "ε2": 11}, "dip_in_reflectance": {"wavelength_nm": 400, "reflectance_percent": 51}, "interband_ε2": {"0.5 eV": 28, "0.75 eV": 25, "1 eV": 29, "1.25 eV": 17, "1.5 eV": 12, "2 eV": 10, "3 eV": 2.9, "5 eV": 4.1}, "plasmonic_quality_−ε1/ε2_at_633_nm": 0.73, "colour_CIELAB": {"L*": 84, "a*": -2, "b*": -3, "C*": 3}, "sunlight_absorbed_by_an_opaque_piece_percent": 33, "daylight_through_a_10_nm_film_percent": 39, "absorption_of_a_small_sphere_in_water_um2_per_um3": {"400 to 700 nm": 46, "700 to 1350 nm": 6.8}, "mean_interband_ε2_from_800_to_2500_nm": 22}, "structure": {"cell": {"a": 4.165}, "sites": [["Ba", "1a", 0, 0, 0], ["Hg", "1b", 0.5, 0.5, 0.5]], "relaxed_in": "r²SCAN", "starting_structure": "a calculated one from the Materials Project"}, "ground_state": {"method": "r²SCAN", "program": "dft", "energy_above_hull_meV_per_atom": 0, "magnetic_order": "none"}, "notes_on_the_results": {"notes": ["With the transitions between bands, the lowest plasmon lies at 3.64 eV, where the mean ε₁ rises through zero and ε₂, with the free electrons' part, is 1.5.", "Up to 8 eV, the mean ε₂ of the transitions between bands has local peaks of 6.2 at 4.2 eV and 2.7 at 7.3 eV. It is already over 1 at 0.3 eV, the lowest energy that is looked at, so no onset is given. It is over 1 at the plasmon, so no clear window, in which it would stay under 1, opens there.", "Between 0.5 and 5 eV, a small sphere of it in water absorbs with its most prominent peak at 3.28 eV, where its cross-section for each volume is 148 μm² per μm³ and ε is −2.7 + 2.1i. The sphere's plasmon needs ε₁ near −3.5 and a small ε₂."]}, "run_times": {"this_property": ["r²SCAN single point with independent-particle optics (2 atoms, 864 k-points, 25 empty bands): 22 s on 4 vCPUs (AMD EPYC)."]}}